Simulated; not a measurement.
{"formula": "Rb2TlPaI8", "space_group": "P-1", "property": "electric field gradients and quadrupole couplings", "method": {"name": "r²SCAN+rVV10", "program": "dft", "known_error": "In our tests on 74 crystals, 83 quadrupole couplings of various elements lay typically 10% from the measured ones, and within 25% four times in five, though small ones can be far off."}, "notes": ["The gradients are for atoms at rest. Vzz is the tensor's principal value of largest size. A coupling is the size of eQVzz/h, for the isotope's tabulated quadrupole moment Q (Stone, IAEA, INDC(NDS)-0833, 2021). A site's number counts its element's sites in the structure's order. The gradients are calculated with harder PAW data than usual, which can change the gradients at elements other than Pa by about a tenth.", "Spin–orbit coupling is left out, which can move the gradients at and beside Tl, Pa and I. In our tests it moved some heavy elements' by next to nothing, and Bi's in Bi₂Se₃ by over half.", "The remaining notes are on the crystal's structure and ground state.", "Few compounds of Pa have been made, so a missing competing phase is likelier than usual.", "Where empty 5f levels set the gap, that in r²SCAN+rVV10 can be far narrower than a hybrid functional's, and we haven't tested it against measurement.", "With spin–orbit coupling a gap in r²SCAN+rVV10 is usually too narrow, so it needn't be nearer the real one than the gap without."], "caution": "The crystal's structure or ground state is in some doubt; see the notes after the results.", "structure": {"cell": {"a": 7.138, "b": 8.364, "c": 10.164, "alpha": 95.32, "beta": 112.12, "gamma": 100.26}, "sites": [["Rb", "2i", 0.1746, 0.5549, 0.8113], ["Tl", "1a", 0, 0, 0], ["Pa", "1b", 0, 0, 0.5], ["I", "2i", 0.2199, 0.8466, 0.3483], ["I", "2i", 0.2837, 0.3855, 0.1271], ["I", "2i", 0.3216, 0.9972, 0.789], ["I", "2i", 0.2323, 0.3274, 0.5028]], "relaxed_in": "r²SCAN+rVV10", "starting_structure": "a calculated one from the Alexandria database"}, "values": {"sites": {"Rb": {"Vzz_1e21_V_per_m2": 3.25, "asymmetry": 0.51, "isotope": "87Rb", "quadrupole_coupling_size_MHz": 10.5, "highest_NQR_line_MHz": 5.47}, "Tl": {"Vzz_1e21_V_per_m2": -28.0, "asymmetry": 0.24}, "Pa": {"Vzz_1e21_V_per_m2": 9.12, "asymmetry": 0.36, "Vzz_axis": "at 89° to its shortest bond (to I)"}, "I1": {"Vzz_1e21_V_per_m2": 11.6, "asymmetry": 0.62, "isotope": "127I", "quadrupole_coupling_size_MHz": 194, "highest_NQR_line_MHz": 54.6}, "I2": {"Vzz_1e21_V_per_m2": 8.34, "asymmetry": 0.61, "isotope": "127I", "quadrupole_coupling_size_MHz": 139, "highest_NQR_line_MHz": 39.1}, "I3": {"Vzz_1e21_V_per_m2": 13.4, "asymmetry": 0.49, "isotope": "127I", "quadrupole_coupling_size_MHz": 222, "highest_NQR_line_MHz": 64.0}, "I4": {"Vzz_1e21_V_per_m2": 11.7, "asymmetry": 0.21, "isotope": "127I", "quadrupole_coupling_size_MHz": 194, "highest_NQR_line_MHz": 57.7}}}, "ground_state": {"method": "r²SCAN+rVV10", "program": "dft", "energy_above_hull_meV_per_atom": 27, "magnetic_order": "none"}, "notes_on_the_results": {"notes": ["The remaining notes are on the crystal's structure and ground state.", "The crystal's relaxation moved far from the starting structure."]}, "run_times": {"this_property": ["r²SCAN+rVV10 single point with electric field gradients (12 atoms, 90 k-points, 800 eV cutoff): 81 s on 16 vCPUs (AMD EPYC)."]}}